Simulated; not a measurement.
{"formula": "Hf2TiIrAu2Al3", "space_group": "Amm2", "property": "Mössbauer parameters", "of": {"nucleus": "197Au"}, "method": {"name": "r²SCAN", "program": "dft", "known_error": "Those of linear gold(I) were 11 to 38% too small, and those of square-planar gold(III) up to 1.9 mm/s off, most of all where the measured one is near zero."}, "notes": ["Spin–orbit coupling is left out, which can move the gradients at and beside Hf, Ir and Au. In our tests it moved some heavy elements' by next to nothing, and Bi's in Bi₂Se₃ by over half.", "Where the asymmetry is near 1, the signs and Vzz's axis say little.", "The line was fitted to shifts from −1.47 to +2.45 mm/s, so one outside that range may be further off."], "values": {"sites": {"Au": {"isomer_shift_mm_per_s": null, "quadrupole_splitting_mm_per_s": -1.23, "Vzz_1e21_V_per_m2": -10.5, "asymmetry": 0.83, "Vzz_axis": "along a"}}}, "structure": {"cell": {"a": 4.076, "b": 11.442, "c": 6.685}, "sites": [["Hf", "4d", 0, 0.2046, 0], ["Ti", "2a", 0, 0, 0.3908], ["Ir", "2a", 0, 0, 0.7851], ["Au", "4e", 0.5, 0.163, 0.2954], ["Al", "2b", 0.5, 0, 0.0337], ["Al", "4e", 0.5, 0.1209, 0.6714]], "relaxed_in": "r²SCAN", "starting_structure": "a calculated one from the Open Quantum Materials Database"}, "ground_state": {"method": "r²SCAN", "program": "dft", "energy_above_hull_meV_per_atom": 11, "magnetic_order": "none"}, "notes_on_the_results": {"notes": ["The parameters are for atoms at rest. Velocities are for the γ ray of 77.3 keV. The splitting has the sign of eQVzz, for the ground level's tabulated quadrupole moment Q of +547 mb (Stone, IAEA, INDC(NDS)-0833, 2021).", "At Au the isomer shift comes out as +6.09 mm/s.", "By Löwdin's projections in the DFT code, Au's d orbitals hold 9.44 electrons, and dxy + dx²−y² − (dxz + dyz)/2 − dz² is 0.00, with z along the axis of Vzz. These counts move charge from anions to cations, so they compare only between sites with like neighbours, and to about 0.03 electron. A positive imbalance makes Vzz more positive, but uneven p orbitals, which aren't counted, often outweigh it.", "The isomer shift is against a source in Pt, from the density at the nucleus by a straight line that is fitted to the measured shifts of 12 sites. It misses those by nearly a fifth of their range, so the shift isn't given as a value."]}, "run_times": {"this_property": ["r²SCAN single point with electric field gradients (9 atoms, 2,496 k-points): 5.8 min on 4 vCPUs (Intel Xeon).", "r²SCAN single point with electric field gradients on a coarser k-mesh as a check (9 atoms, 1,152 k-points): 61 s on 4 vCPUs (Intel Xeon).", "r²SCAN single point (9 atoms, 576 k-points): 61 s on 4 vCPUs (AMD EPYC).", "Together these used 31 vCPU-minutes."]}}